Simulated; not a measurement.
{"formula": "Mg8RuSn2", "space_group": "Immm", "property": "Mössbauer parameters", "of": {"nucleus": "99Ru"}, "method": {"name": "r²SCAN", "program": "dft", "known_error": "In our tests its isomer shifts missed 11 measured ones by 0.06 mm/s on average, of a range of 1.9."}, "notes": ["The parameters are for atoms at rest. Velocities are for the γ ray of 89.4 keV. The coupling is eQVzz, for the excited level's tabulated quadrupole moment Q of +231 mb (Stone, IAEA, INDC(NDS)-0833, 2021).", "The isomer shift is against Ru metal, from the density at the nucleus by a straight line that is fitted to the measured shifts of 11 sites. Four of those are complex ions, which we calculated in salts of our own choice. We haven't compared this nucleus's calculated couplings with measured ones.", "Spin–orbit coupling is left out, which can move the gradients at and beside Sn. In our tests it moved some heavy elements' by next to nothing, and Bi's in Bi₂Se₃ by over half."], "structure": {"cell": {"a": 4.637, "b": 7.127, "c": 14.142}, "sites": [["Mg", "4g", 0, 0.2313, 0], ["Mg", "4i", 0, 0, 0.1689], ["Mg", "8l", 0, 0.2405, 0.3653], ["Ru", "2b", 0, 0.5, 0.5], ["Sn", "4j", 0.5, 0, 0.3189]], "relaxed_in": "r²SCAN", "starting_structure": "a calculated one from the Alexandria database"}, "values": {"sites": {"Ru": {"isomer_shift_mm_per_s": -0.43, "quadrupole_coupling_mm_per_s": -0.5, "Vzz_1e21_V_per_m2": -6.41, "asymmetry": 0.66, "Vzz_axis": "along b"}}}, "ground_state": {"method": "r²SCAN", "program": "dft", "energy_above_hull_meV_per_atom": 64, "magnetic_order": "none"}, "notes_on_the_results": {"notes": ["By Löwdin's projections, Ru's d orbitals hold 8.31 electrons, and dxy + dx²−y² − (dxz + dyz)/2 − dz² is −0.07, with z along the axis of Vzz. These counts move charge from anions to cations, so they compare only between sites with like neighbours, and to about 0.03 electron. A positive imbalance makes Vzz more positive, but uneven p orbitals, which aren't counted, often outweigh it.", "The remaining notes are on the crystal's structure and ground state.", "The crystal's relaxation began in space group C2/m with 11 atoms in the primitive cell, and ended within 0.03 Å of the higher symmetry of space group Immm."]}, "run_times": {"this_property": ["r²SCAN single point with electric field gradients, 2 runs (11 atoms): 11 s (384 k-points) and 16 s (800 k-points) on 16 vCPUs (AMD EPYC).", "r²SCAN single point (11 atoms, 384 k-points): 16 s on 16 vCPUs (AMD EPYC).", "Together these used 11 vCPU-minutes."]}}